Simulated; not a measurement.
{"formula": "Ca2SiB2O7", "space_group": "P-42_1m", "property": "point defect", "of": {"defect": "Ge on B's site"}, "method": {"name": "HSE06 supercell at one k-point, with the atoms held where r²SCAN left them after a search in PBEsol, and corrected for its size", "program": "VASP 6.6.1, with our DFT code for the band gap and the permittivities, and pydefect 0.10.1 for the correction"}, "notes": ["Charges from +1 to −3 were calculated, in a supercell of 96 atoms whose images lie 10.0 Å apart. There, at one mean-value k-point, away from Γ, VASP relaxed 20 defect structures with PBEsol, and then, with r²SCAN, the best at each charge that the defect held. A relaxation stops, often at its first step in the second functional, once it is predicted to gain under 4 meV more in the first or 8 meV in the second, and that gain is counted. One that runs out of steps may have up to 50 meV left. The size correction (after Kumagai and Oba) uses a static permittivity of 7.6 to 9.4 by axis.", "Only the nearest neighbours are listed, so longer bonds may be left out.", "The remaining notes are on the crystal's structure and ground state.", "The gap in r²SCAN is typically 20 to 30% too narrow, by our tests."], "caution": "Some of these results are doubtful; see the notes after them.", "structure": {"cell": {"a": 7.103, "c": 4.806}, "sites": [["Ca", "4e", 0.1604, 0.6604, 0.4895], ["Si", "2a", 0, 0, 0], ["B", "4e", 0.3671, 0.8671, 0.0381], ["O", "2c", 0, 0.5, 0.8413], ["O", "4e", 0.3559, 0.8559, 0.7513], ["O", "8f", 0.0788, 0.1763, 0.813]], "relaxed_in": "r²SCAN", "starting_structure": "a measured one from the Crystallography Open Database"}, "values": {"host_band_gap_eV": 7.72, "stable_charges": [1, -1, -3], "transition_levels": [{"charges": "+1/-1", "above_valence_band_eV": 4.41, "below_conduction_band_eV": 3.32}, {"charges": "-1/-3", "above_valence_band_eV": 6.07, "below_conduction_band_eV": 1.66}]}, "ground_state": {"method": "r²SCAN", "program": "our DFT code", "energy_above_hull_meV_per_atom": 0, "magnetic_order": "none"}, "notes_on_the_results": {"notes": ["VASP then ran HSE06 on five of the defect's structures and on the perfect cell, with the atoms held. Those are the states that were stable in r²SCAN or might become so, and the hybrid hasn't tested any other charge. The valence-band top is the perfect cell's highest level, moved by r²SCAN's step from its k-point to the true top, and the gap of 7.7 eV is HSE06's by our DFT code.", "As the Fermi level rises through the gap, the defect's charge goes from +1 to −1, then −3. (+1/−1) lies 4.41 eV above the valence-band top and 3.32 eV below the conduction-band bottom. It takes more than one electron at once (negative U), and there the charge 0 lies 0.38 eV higher. (−1/−3) lies 6.07 eV above the valence-band top and 1.66 eV below the conduction-band bottom. It takes more than one electron at once (negative U), and there the charge −2 lies 0.22 eV higher.", "Counting from the valence-band top, the study from r²SCAN's energies, in the same gap, has (+1/−1) at 4.38 eV; (−1/−3) at 6.06 eV.", "At a charge of +1, it has 4 O at 1.69 to 1.79 Å, where B had 4 O at 1.38 to 1.58 Å. At a charge of −1, it has 3 O at 1.76 to 1.95 Å, where B had 4 O at 1.38 to 1.58 Å (of which 1 O is now 2.57 Å away), and lies 0.4 Å off the site, and one O atom has moved 1.1 Å away from the defect's site. At a charge of −3, it has 2 O at 1.79 to 1.93 Å, where B had 4 O at 1.38 to 1.58 Å (of which 2 O are now 2.77 Å away), and lies 0.5 Å off the site, and 2 O atoms have moved 1.1 to 1.2 Å away from the defect's site.", "HSE06 often makes so wide a gap too narrow, by a few tenths of an eV or, in the widest, by over 2 eV, so levels may lie further from one edge or both than is given, and one just inside the true gap may be missed."], "on_the_method": {"known_error": "Twenty donors' levels were 0.13 eV from measured ones on average, but the eight deeper than 0.1 eV were 0.3 off and the worst 1.2."}}, "run_times": {"this_property": ["Our DFT code, r²SCAN single point (24 atoms, 48 k-points): 16 s on 4 vCPUs (Intel Xeon).", "Our DFT code, HSE06 single point with band energies (24 atoms, 36 k-points, bands at 1 k-point): 24 s on 16 vCPUs (AMD EPYC).", "Our DFT code, r²SCAN single point with band energies (24 atoms, 108 k-points, bands at 4 k-points): 21 s on 4 vCPUs (Intel Xeon).", "Our DFT code, r²SCAN DFPT Γ-point phonons, permittivity and Born charges with their ground state (24 atoms, 48 k-points, further k-points of its own for the field's response): 52 s on 16 vCPUs (AMD EPYC).", "pydefect, finite-size charge corrections, 25 runs: 1 to 2 s each on 4 vCPUs (AMD EPYC), summing to 37 s.", "Its runs, timed or not, include those on the perfect crystal, and the semilocal search for the defect's structures."]}}